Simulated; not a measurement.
{"formula": "LiAsF6", "space_group": "R-3", "property": "point defect", "of": {"defect": "Mo on As's site"}, "method": {"name": "r²SCAN supercell at one k-point, searched from several starting structures in PBEsol, corrected for its size, and set against HSE06's band edges", "program": "VASP 6.6.1, with our DFT code for the band edges and the permittivity, and pydefect 0.10.1 for the correction"}, "notes": ["Charges from +1 to −1 were calculated, in a supercell of 64 atoms whose images lie 9.9 Å apart. There, at one mean-value k-point, away from Γ, VASP relaxed eleven defect structures with PBEsol, and then, with r²SCAN, the best at each charge that the defect held. A relaxation stops, often at its first step in the second functional, once it is predicted to gain under 4 meV more in the first or 8 meV in the second, and that gain is counted. One that runs out of steps may have up to 50 meV left. The size correction (after Kumagai and Oba) uses a static permittivity of 4.9 to 5.4 by axis.", "Each charge's spin was chosen at a k-point that splits degenerate levels, and in PBEsol unless another came close there, so a higher one may be the true one. Only the nearest neighbours are listed, so longer bonds may be left out.", "The remaining notes are on the crystal's structure and ground state.", "The gap of a halide in r²SCAN is typically 25 to 35% too narrow, by our tests."], "caution": "Some of these results are doubtful; see the notes after them.", "values": {"stable_charges": null, "transition_levels": null, "formation_energy_with_fermi_level_at_valence_band_top_eV": null, "formation_energy_with_fermi_level_in_mid_gap_eV": null}, "structure": {"cell": {"a": 4.943, "c": 13.069}, "sites": [["Li", "3a", 0, 0, 0], ["As", "3b", 0, 0, 0.5], ["F", "18f", 0.0289, 0.4009, 0.2435]], "relaxed_in": "r²SCAN", "starting_structure": "a calculated one from the Materials Project"}, "ground_state": {"method": "r²SCAN", "program": "our DFT code", "energy_above_hull_meV_per_atom": 0, "magnetic_order": "none"}, "notes_on_the_results": {"notes": ["The band edges are HSE06's, by our DFT code, 8.4 eV apart. Aligned by the mean electrostatic potential, HSE06's valence-band top lies 1.18 eV below r²SCAN's, and its conduction-band bottom 0.56 eV above r²SCAN's, whose gap is 6.64 eV with the supercell's settings. Unless it is said below, a deep level stays put while those edges move, so its depth changes by that edge's shift.", "The defect's levels aren't settled, since at a charge of −1 a run didn't finish or didn't settle.", "The study goes on without counting those runs of the defect, so none of the numbers below is settled. As the Fermi level rises through the gap, the defect's charge goes from +1 to 0, then −1. (+1/0) lies 4.24 eV above the valence-band top and 4.13 eV below the conduction-band bottom. (0/−1) lies 6.64 eV above the valence-band top and 1.73 eV below the conduction-band bottom. A missing state could only deepen the donor level.", "At a charge of +1, it has 6 F at 1.83 Å, where As had 6 F at 1.74 Å. At a charge of 0, with one unpaired electron and 88% of the atoms' spin on one Mo, it has 6 F at 1.87 to 1.90 Å, where As had 6 F at 1.74 Å. At a charge of −1, with two unpaired electrons and 90% of the atoms' spin on one Mo, it has 6 F at 1.96 Å, where As had 6 F at 1.74 Å.", "Formation energy, not settled: 0.00 eV with the Fermi level in mid-gap (−4.18 eV at the valence-band top and −1.67 eV at the conduction-band bottom), under the conditions of growth that favour the defect most, with chemical potentials, counted from the elements at 0 K, of −5.35 eV for Mo and −3.15 eV for As, in equilibrium with solid LiMoF₆ (structure by analogy). Where the energy is below zero, the defect would form until it had moved the Fermi level.", "At a charge of 0 the defect can capture a hole from the valence-band top, which frees 4.24 eV. Its luminescence isn't settled, since its levels aren't, so these numbers are only for information. The atoms then move, by 1.5 amu^½ Å in mass-weighted distance, and give 1.29 eV to phonons, so the emission peaks at 2.96 eV. Of that relaxation, 0.68 eV is the correction for the cell's size, mostly for the ions' polarisation beyond it. The motion and its forces are only those within the cell. By the forces that set off that motion, the phonons' mean energy is 76 meV, and so the Huang–Rhys factor is 17. That makes the band 0.74 eV wide at half its height in the cold, and 0.78 eV at 300 K. The two states' parabolas cross 1.7 eV up, which is the classical barrier to capture without light. Any error in HSE06's gap passes into these energies.", "At a charge of −1 at least one starting structure didn't settle, or rearranged the whole cell, and is left out. Where Mo has a partly filled d or f shell, its levels are less sure, since r²SCAN misplaces such a shell."], "on_the_method": {"known_error": "Twenty donors' levels were 0.15 eV from measured ones on average, but the seven deeper than 0.1 eV were 0.4 off and the worst 1.4; formation energies were 0.5 eV off for Schottky and Frenkel pairs, nearly all in halides, and a like calculation of neutral oxygen vacancies was 0.8 eV off."}}, "run_times": {"this_property": ["Our DFT code, r²SCAN single point (8 atoms, 100 k-points): 5 s on 4 vCPUs (Intel Xeon).", "Our DFT code, HSE06 single point with band energies (8 atoms, 4×4×4 k-mesh, bands at 2 k-points): 12 s on 16 vCPUs (Intel Xeon).", "Our DFT code, r²SCAN single point with band energies (8 atoms, 6×6×6 k-mesh, bands at 4 k-points): 7 s on 4 vCPUs (Intel Xeon).", "Our DFT code, r²SCAN DFPT Γ-point phonons, permittivity and Born charges with their ground state (8 atoms, 100 k-points, further k-points of its own for the field's response): 9 s on 16 vCPUs (AMD EPYC).", "pydefect, finite-size charge corrections, 10 runs: 2 to 3 s each on 4 vCPUs (AMD EPYC), summing to 27 s.", "Its runs, timed or not, include those on the perfect crystal, and any on an element, but not those behind its hull of competing phases."]}}